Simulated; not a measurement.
{"formula": "CrVO5", "space_group": "Pnma", "property": "electric field gradients and quadrupole couplings", "method": {"name": "r²SCAN+U (U = 1 eV on Cr and 1 eV on V)", "program": "dft", "known_error": "In our tests on 74 crystals, none a known magnet or with a U, 83 quadrupole couplings lay typically 10% from the measured ones, but small ones can be far off, and in four salts with nearly degenerate d orbitals Fe's Mössbauer splittings were mostly 1.6 to 3 times too large."}, "notes": ["The gradients are for atoms at rest. Vzz is the tensor's principal value of largest size. A coupling is the size of eQVzz/h, for the isotope's tabulated quadrupole moment Q (Stone, IAEA, INDC(NDS)-0833, 2021). A site's number counts its element's sites in the structure's order.", "The gradients are those of the magnetic state, whose order, uneven filling of the orbitals or slight distortion can give a site a gradient or an asymmetry that the structure's symmetry forbids. Where it makes a site's atoms differ, the largest is given. An NQR line leaves out the hyperfine field of that order, which would split it.", "The remaining notes are on the crystal's structure and ground state.", "r²SCAN+U can choose the wrong magnetic order, or give one to a crystal that really has none.", "A U can give moments to a compound with one d electron that really has none, as it does the metal SrVO₃, and VO₂, whose ions really pair."], "caution": "Some of these results are doubtful; see the notes after them.", "structure": {"cell": {"a": 7.355, "b": 6.558, "c": 7.669}, "sites": [["Cr", "4c", 0.122, 0.25, 0.1246], ["V", "4c", 0.3387, 0.25, 0.737], ["O", "4c", 0.1234, 0.25, 0.6921], ["O", "4c", 0.296, 0.25, 0.9932], ["O", "4c", 0.4399, 0.25, 0.4996], ["O", "8d", 0.1244, 0.0459, 0.25]], "relaxed_in": "r²SCAN+U (U = 1 eV on Cr and 1 eV on V)", "starting_structure": "a calculated one from the Alexandria database"}, "values": {"sites": {"Cr": {"Vzz_1e21_V_per_m2": 2.59, "asymmetry": 1.0, "isotope": "53Cr", "quadrupole_coupling_size_MHz": 9.41, "highest_NQR_line_MHz": 5.43}, "V": {"Vzz_1e21_V_per_m2": 2.29, "asymmetry": 0.71, "Vzz_axis": "at 31° to its shortest bond (to O)", "isotope": "51V", "quadrupole_coupling_size_MHz": 2.88, "highest_NQR_line_MHz": 0.585}, "O1": {"Vzz_1e21_V_per_m2": -0.81, "asymmetry": 0.83, "isotope": "17O", "quadrupole_coupling_size_MHz": 0.503, "highest_NQR_line_MHz": 0.137}, "O2": {"Vzz_1e21_V_per_m2": 3.51, "asymmetry": 0.35, "isotope": "17O", "quadrupole_coupling_size_MHz": 2.17, "highest_NQR_line_MHz": 0.637}, "O3": {"Vzz_1e21_V_per_m2": 4.37, "asymmetry": 0.22, "isotope": "17O", "quadrupole_coupling_size_MHz": 2.7, "highest_NQR_line_MHz": 0.803}, "O4": {"Vzz_1e21_V_per_m2": 5.07, "asymmetry": 0.14, "isotope": "17O", "quadrupole_coupling_size_MHz": 3.14, "highest_NQR_line_MHz": 0.937}}}, "ground_state": {"method": "r²SCAN+U", "program": "dft", "energy_above_hull_meV_per_atom": 90, "magnetic_order": "antiferromagnetic"}, "notes_on_the_results": {"notes": ["By Löwdin's projections, V's d orbitals hold 3.19 electrons, and dxy + dx²−y² − (dxz + dyz)/2 − dz² is +0.21, with z along the axis of Vzz. These counts move charge from anions to cations, so they compare only between sites with like neighbours, and to about 0.03 electron. A positive imbalance makes Vzz more positive, but uneven p orbitals, which aren't counted, often outweigh it.", "Where the asymmetry is near 1, Vzz's sign and axis say little.", "The remaining notes are on the crystal's structure and ground state.", "Another structure of this formula, one built by analogy with a form of VMoO₅, in space group P4/n, lies 13 meV per atom below the crystal.", "The electrons with a U may settle in several states, and this is the lowest that a search found in this cell."]}, "run_times": {"this_property": ["r²SCAN+U single point with electric field gradients (56 atoms, 54 k-points, spin-polarised): 1.9 min on 16 vCPUs (AMD EPYC).", "r²SCAN+U single point (56 atoms, 54 k-points, spin-polarised): 2.8 min on 16 vCPUs (AMD EPYC).", "Together these used 74 vCPU-minutes."]}}